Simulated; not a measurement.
{"formula": "HfTi2Ni3PdAs4", "space_group": "Pm", "property": "band gap", "method": {"name": "HSE06, without phonons or spin–orbit coupling, but for the values that name the coupling", "program": "dft", "known_error": "In our tests HSE06 closed several narrow gaps, of up to 0.3 eV, and an optical one of 0.75 eV. A zero can also be false where the real crystal has a lower symmetry."}, "caution": "The crystal's structure or ground state is in some doubt; see the notes after the results.", "structure": {"cell": {"a": 6.295, "b": 3.729, "c": 7.221, "beta": 91.07}, "sites": [["Hf", "1a", 0, 0, 0], ["Ti", "1a", 0.4936, 0, 0.1408], ["Ti", "1b", 0.9308, 0.5, 0.6317], ["Ni", "1a", 0.0904, 0, 0.381], ["Ni", "1a", 0.5923, 0, 0.7627], ["Ni", "1b", 0.3082, 0.5, 0.8814], ["Pd", "1b", 0.8252, 0.5, 0.2584], ["As", "1a", 0.224, 0, 0.6835], ["As", "1a", 0.6845, 0, 0.4563], ["As", "1b", 0.2334, 0.5, 0.2172], ["As", "1b", 0.69, 0.5, 0.9298]], "relaxed_in": "r²SCAN", "starting_structure": "a calculated one from the Open Quantum Materials Database"}, "values": {"band_gap_eV": 0.0, "band_gap_with_spin_orbit_eV": 0.0}, "ground_state": {"method": "r²SCAN", "program": "dft", "energy_above_hull_meV_per_atom": 33, "band_gap_eV": 0.0, "band_gap_with_spin_orbit_eV": 0.0, "magnetic_order": "none"}, "notes_on_the_results": {"notes": ["The valence and conduction bands overlap, by at least 0.29 eV.", "When HSE06 is made self-consistent with spin–orbit coupling, any gap is still under 0.05 eV.", "The remaining notes are on the crystal's structure and ground state.", "The ground state's bands, in r²SCAN, touch or overlap only slightly, and that functional can close a real gap."]}, "run_times": {"this_property": ["HSE06 single point with band energies (11 atoms, 105 k-points, bands at 14 k-points): 42 s on 16 vCPUs (AMD EPYC).", "HSE06+SOC single point with band energies (11 atoms, 105 k-points, bands at 3 k-points): 5.1 min on 32 vCPUs (AMD EPYC).", "Together these used 2.9 vCPU-hours."]}}